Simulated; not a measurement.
{"formula": "Fr4FeGa3S8", "space_group": "P1", "property": "electric field gradients and quadrupole couplings", "method": {"name": "r²SCAN+rVV10", "program": "dft", "known_error": "In our tests on 74 crystals, none a known magnet or with a U, 83 quadrupole couplings lay typically 10% from the measured ones, but small ones can be far off, and in four salts with nearly degenerate d orbitals Fe's Mössbauer splittings were mostly 1.6 to 3 times too large."}, "notes": ["The gradients are for atoms at rest. Vzz is the tensor's principal value of largest size. A coupling is the size of eQVzz/h, for the isotope's tabulated quadrupole moment Q (Stone, IAEA, INDC(NDS)-0833, 2021). A site's number counts its element's sites in the structure's order.", "The gradients are those of the magnetic state, whose order, uneven filling of the orbitals or slight distortion can give a site a gradient or an asymmetry that the structure's symmetry forbids. Where it makes a site's atoms differ, the largest is given. An NQR line leaves out the hyperfine field of that order, which would split it.", "The values leave out spin–orbit coupling.", "The remaining notes are on the crystal's structure and ground state.", "Nearly all the compounds of Fr from which the hull is built are copies of like elements' compounds, so a missing competing phase is likelier than usual.", "Without a U, the gap in r²SCAN+rVV10 of a compound with moments on an open d shell can be several times too narrow.", "r²SCAN+rVV10 can choose the wrong magnetic order, or give one to a crystal that really has none."], "caution": "Some of these results are doubtful; see the notes after them.", "structure": {"cell": {"a": 5.867, "b": 7.235, "c": 12.099, "alpha": 86.35, "beta": 82.72, "gamma": 78.46}, "sites": [["Fr", "1a", 0, 0, 0], ["Fr", "1a", 0.1465, 0.0599, 0.3545], ["Fr", "1a", 0.5002, 0.4992, 0.5], ["Fr", "1a", 0.6461, 0.5633, 0.8534], ["Fe", "1a", 0.3248, 0.5259, 0.1755], ["Ga", "1a", 0.3215, 0.0353, 0.6784], ["Ga", "1a", 0.8223, 0.5334, 0.1781], ["Ga", "1a", 0.8242, 0.0277, 0.6758], ["S", "1a", 0.0205, 0.2711, 0.6364], ["S", "1a", 0.0262, 0.5884, 0.3172], ["S", "1a", 0.1206, 0.4711, 0.0364], ["S", "1a", 0.1254, 0.7917, 0.7174], ["S", "1a", 0.5211, 0.7699, 0.1366], ["S", "1a", 0.5253, 0.0916, 0.817], ["S", "1a", 0.6204, 0.9713, 0.5372], ["S", "1a", 0.6261, 0.2897, 0.2175]], "relaxed_in": "r²SCAN+rVV10", "starting_structure": "a guess, made by putting other elements into another crystal's structure, with its cell estimated from like compounds, by learned potentials and a fit to DFT's volumes"}, "values": {"sites": {"Fr1": {"Vzz_1e21_V_per_m2": 14.2, "asymmetry": 0.02}, "Fr2": {"Vzz_1e21_V_per_m2": 13.9, "asymmetry": 0.03}, "Fr3": {"Vzz_1e21_V_per_m2": 14.8, "asymmetry": 0.01}, "Fr4": {"Vzz_1e21_V_per_m2": 14.1, "asymmetry": 0.05}, "Fe": {"Vzz_1e21_V_per_m2": -1.23, "asymmetry": 0.2}, "Ga1": {"Vzz_1e21_V_per_m2": -1.35, "asymmetry": 0.13, "Vzz_axis": "along a", "isotope": "69Ga", "quadrupole_coupling_size_MHz": 5.58, "highest_NQR_line_MHz": 2.8}, "Ga2": {"Vzz_1e21_V_per_m2": -1.62, "asymmetry": 0.19, "Vzz_axis": "along a", "isotope": "69Ga", "quadrupole_coupling_size_MHz": 6.71, "highest_NQR_line_MHz": 3.38}, "Ga3": {"Vzz_1e21_V_per_m2": -1.35, "asymmetry": 0.13, "Vzz_axis": "along a", "isotope": "69Ga", "quadrupole_coupling_size_MHz": 5.57, "highest_NQR_line_MHz": 2.79}, "S1": {"Vzz_1e21_V_per_m2": -9.79, "asymmetry": 0.32, "isotope": "33S", "quadrupole_coupling_size_MHz": 16.4, "highest_NQR_line_MHz": 8.35}, "S2": {"Vzz_1e21_V_per_m2": 7.16, "asymmetry": 0.81, "isotope": "33S", "quadrupole_coupling_size_MHz": 12.0, "highest_NQR_line_MHz": 6.64}, "S3": {"Vzz_1e21_V_per_m2": 7.07, "asymmetry": 0.84, "isotope": "33S", "quadrupole_coupling_size_MHz": 11.9, "highest_NQR_line_MHz": 6.59}, "S4": {"Vzz_1e21_V_per_m2": -9.76, "asymmetry": 0.32, "isotope": "33S", "quadrupole_coupling_size_MHz": 16.4, "highest_NQR_line_MHz": 8.33}, "S5": {"Vzz_1e21_V_per_m2": 7.15, "asymmetry": 0.82, "isotope": "33S", "quadrupole_coupling_size_MHz": 12.0, "highest_NQR_line_MHz": 6.64}, "S6": {"Vzz_1e21_V_per_m2": -9.79, "asymmetry": 0.32, "isotope": "33S", "quadrupole_coupling_size_MHz": 16.4, "highest_NQR_line_MHz": 8.35}, "S7": {"Vzz_1e21_V_per_m2": -9.79, "asymmetry": 0.32, "isotope": "33S", "quadrupole_coupling_size_MHz": 16.4, "highest_NQR_line_MHz": 8.35}, "S8": {"Vzz_1e21_V_per_m2": 7.1, "asymmetry": 0.84, "isotope": "33S", "quadrupole_coupling_size_MHz": 11.9, "highest_NQR_line_MHz": 6.62}}}, "ground_state": {"method": "r²SCAN+rVV10", "program": "dft", "energy_above_hull_meV_per_atom": 24, "magnetic_order": "antiferromagnetic"}, "notes_on_the_results": {"notes": ["By Löwdin's projections, Ga1's p orbital along the axis of Vzz holds 0.53 electrons, and the two across it 0.60 each on average; Ga2's p orbital along the axis of Vzz holds 0.62 electrons, and the two across it 0.61 each on average; Ga3's p orbital along the axis of Vzz holds 0.53 electrons, and the two across it 0.60 each on average. These counts move charge from anions to cations, so they compare only between sites with like neighbours, and to about 0.03 electron. In our tests an imbalance of under 0.2 electron followed the gradient poorly.", "We haven't compared a gradient at Fr1, Fr2, Fr3 and Fr4 with measurement, so the known error doesn't cover it.", "Where the asymmetry is near 1, Vzz's sign and axis say little."]}, "run_times": {"this_property": ["r²SCAN+rVV10 single point with electric field gradients (32 atoms, 48 k-points, spin-polarised): 6.0 min on 16 vCPUs (Intel Xeon).", "r²SCAN+rVV10 single point (32 atoms, 48 k-points, spin-polarised): 6.2 min on 16 vCPUs (Intel Xeon).", "Together these used 3.3 vCPU-hours."]}}